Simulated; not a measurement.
{"formula": "Na2Tl3InBr6", "space_group": "C2/m", "property": "Bader charges", "method": {"name": "r²SCAN+rVV10, with Bader's analysis of the density", "program": "our DFT code", "known_error": "In our tests on over 100 crystals, our DFT code's and VASP's mean charges of an element differed by 0.01 e in the median, and by about 0.3 e at most, in perchlorates, where our DFT code's match a calculation with all the electrons."}, "notes": ["Sites are numbered by element in the order of the structure's list, and are given only where an element's atoms differ by 0.05 e or more.", "A Bader charge is not an oxidation state: in a salt it's usually smaller, and in an alloy it also counts how the atoms share the space.", "Our own script averages the atoms' charges, and gives any maximum of the density on a bond between two like atoms of a non-metal or metalloid to those atoms.", "The values leave out spin–orbit coupling.", "The remaining notes are on the crystal's structure and ground state.", "Without spin–orbit coupling, the gap in r²SCAN+rVV10 of a halide of Tl or Pb is typically about 10% too narrow.", "With spin–orbit coupling a gap in r²SCAN+rVV10 is usually too narrow, so it needn't be nearer the real one than the gap without."], "values": {"mean_charges_e": {"Na": 0.88, "Tl": 0.66, "In": 0.72, "Br": -0.74}, "charges_of_unlike_sites_e": {"Br1": -0.74, "Br2": -0.77, "Br3": -0.72}, "mean_basin_volumes_Å3": {"Na": 10.0, "Tl": 32.5, "In": 30.2, "Br": 39.8}}, "structure": {"cell": {"a": 19.611, "b": 4.432, "c": 9.134, "beta": 103.24}, "sites": [["Na", "4i", 0.3269, 0, 0.1591], ["Tl", "2a", 0, 0, 0], ["Tl", "4i", 0.3388, 0, 0.669], ["In", "2c", 0, 0, 0.5], ["Br", "4i", 0.1733, 0, 0.6124], ["Br", "4i", 0.1736, 0, 0.069], ["Br", "4i", 0.4805, 0, 0.2427]], "relaxed_in": "r²SCAN+rVV10", "starting_structure": "a calculated one from the Alexandria database"}, "ground_state": {"method": "r²SCAN+rVV10", "program": "our DFT code", "energy_above_hull_meV_per_atom": 41, "magnetic_order": "none"}, "run_times": {"this_property": ["Our DFT code, r²SCAN+rVV10 single point with Bader charges (12 atoms, 108 k-points): 15 s on 16 vCPUs (Intel Xeon)."]}}